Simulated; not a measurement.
{"formula": "Pt6AuZn5", "space_group": "Immm", "property": "plasma frequency and Fermi velocity", "method": {"name": "r²SCAN", "program": "The DFT code and BoltzTraP2 26.3.1", "known_error": "In our tests on 28 metals, its plasma frequencies missed the measured ones by 13% in the median and were mostly too high, most of all in the magnets Fe and FeSn, at 1.7 and 2.6 times the measured."}, "notes": ["BoltzTraP2 interpolated the bands from 1319 irreducible k-points. The sums over the Fermi surface are at 300 K, without spin–orbit coupling. The plasma frequency is Drude's, unscreened. All electrons are taken to have one mean free path λ, which isn't calculated. Correlations that make electrons heavier are left out."], "structure": {"cell": {"a": 4.05, "b": 7.166, "c": 12.029}, "sites": [["Pt", "4g", 0, 0.2716, 0], ["Pt", "8l", 0, 0.2359, 0.3301], ["Au", "2b", 0, 0.5, 0.5], ["Zn", "2c", 0.5, 0.5, 0], ["Zn", "4i", 0, 0, 0.1588], ["Zn", "4j", 0.5, 0, 0.3265]], "relaxed_in": "r²SCAN", "starting_structure": "a calculated one from the Alexandria database"}, "values": {"plasma_frequency_eV": 6.14, "rms_fermi_velocity_1e5_m_per_s": 9.25, "resistivity_times_mean_free_path_1e-16_ohm_m2": 12.7, "lowest_plasma_frequency_eV": 5.5, "highest_plasma_frequency_eV": 7.06, "resistivity_times_mean_free_path_along_best_axis_1e-16_ohm_m2": 9.99, "resistivity_times_mean_free_path_along_worst_axis_1e-16_ohm_m2": 15.7}, "ground_state": {"method": "r²SCAN", "program": "dft", "energy_above_hull_meV_per_atom": 11, "magnetic_order": "none"}, "notes_on_the_results": {"notes": ["The plasma frequency is 7.06 eV along b, 5.75 along c and 5.50 along a, with a root mean square of 6.14. On their own k-mesh, these sums have 0.25 states per eV and atom at the Fermi level.", "The resistivity times λ is 9.99 × 10⁻¹⁶ Ω m² along b, 13.8 along c and 15.7 along a, with a harmonic mean of 12.7."]}, "run_times": {"this_property": ["r²SCAN single point with band energies, 8 runs (12 atoms, 240 k-points): from 9 s (bands at 93 k-points) to 28 s (bands at 560 k-points) on 16 vCPUs (AMD EPYC), summing to 2.9 min.", "BoltzTraP2, band interpolation and Boltzmann transport, 4 runs (12 atoms, 7 bands): from 16 s (93 irreducible k-points) to 20 s (560 irreducible k-points) on 4 vCPUs, summing to 72 s.", "Together these used 51 vCPU-minutes."]}}